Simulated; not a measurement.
{"formula": "ZnInGaO4", "space_group": "R3m", "property": "point defect", "of": {"defect": "Be on Zn's site"}, "method": {"name": "DD-RSH-CAM supercell at one k-point, with the atoms relaxed from where r²SCAN left them after a search in PBEsol, and corrected for its size", "program": "VASP 6.6.1, with our DFT code for the band gap and the permittivities, and pydefect 0.10.1 for the correction", "known_error": "This sort of defect wasn't checked systematically, but donors' levels deeper than 0.1 eV were 0.4 eV from measured ones on average, and anion vacancies' 0.2 eV; those tests had no relaxation in the hybrid. This method failed a later check on impurities of many sorts, though it would have passed without the cases in Ge. It missed 6 of 24 measured levels, and we allowed at most a fifth. With each missed one put at a band edge, it was off by 19% of the gap on average, and a guess of mid-gap by 28%. That leaves out 82 more, which it hadn't settled or hadn't been run for. Of the 17 in hosts other than Ge it missed 3, and was off by 14%, against that guess's 25%."}, "notes": ["Charges from +4 to −2 were calculated, in a supercell of 63 atoms whose images lie 9.9 Å apart. There, at one mean-value k-point, away from Γ, VASP relaxed 27 defect structures with PBEsol, and then, with r²SCAN, the best at each charge that the defect held. A relaxation stops, often at its first step in the second functional, once it is predicted to gain under 4 meV more in the first or 8 meV in the second, and that gain is counted. One that runs out of steps may have up to 50 meV left. The size correction (after Kumagai and Oba) uses a static permittivity of 9.4 to 13.0 by axis.", "An electron that might trap itself beside it wasn't sought. Only the nearest neighbours are listed, so longer bonds may be left out.", "In our tests on nine oxides of Zn, Cd or main-group metals, DD-RSH-CAM's gap was always wider than the measured one, by 0.7 eV on average. So this gap may be too wide, and levels may lie nearer one edge or both than is given.", "The remaining notes are on the crystal's structure and ground state.", "The gap of an oxide of Zn, Cd, In or tetravalent Sn in r²SCAN is often half the real one."], "caution": "Some of these results are doubtful; see the notes after them.", "values": {"host_band_gap_eV": 4.47}, "structure": {"cell": {"a": 3.311, "c": 25.764}, "sites": [["Zn", "3a", 0, 0, 0], ["In", "3a", 0, 0, 0.2157], ["Ga", "3a", 0, 0, 0.4316], ["O", "3a", 0, 0, 0.0977], ["O", "3a", 0, 0, 0.3553], ["O", "3a", 0, 0, 0.5074], ["O", "3a", 0, 0, 0.9235]], "relaxed_in": "r²SCAN", "starting_structure": "a calculated one from the Materials Project"}, "ground_state": {"method": "r²SCAN", "program": "our DFT code", "energy_above_hull_meV_per_atom": 22, "magnetic_order": "none"}, "notes_on_the_results": {"notes": ["VASP then relaxed the perfect cell and five of the defect's structures in DD-RSH-CAM, on the same lattice. The perfect cell's atoms moved by up to 0.02 Å, which gained 0.05 eV, and the defect's structures were given the same moves beforehand. The valence-band top is the perfect cell's highest level, moved by r²SCAN's step from its k-point to the true top. The gap of 4.47 eV is DD-RSH-CAM's by our DFT code on r²SCAN's structure, plus the 0.05 eV by which relaxing widened it at the cell's k-point. DD-RSH-CAM's share of exact exchange falls from 100% at short range to 24% at long range, which is the inverse of the crystal's electronic permittivity, and is half way between at 0.3 Å.", "At a charge of +2 it was run only without spin, between two states that have spin. So a lower state there may have been missed, and the level that skips it isn't settled.", "With r²SCAN, VASP also ran the states that are stable or nearly so in a larger supercell, of 175 atoms whose images lie 12.8 Å apart, but not every run there finished and came to rest. So they all keep the first cell's energies.", "As the Fermi level rises through the gap, the defect's charge seems to go from +3 to +1, then 0. (+3/+1) isn't settled, and came out 1.54 eV above the valence-band top and 2.93 eV below the conduction-band bottom. It takes more than one electron at once, but there the charge +2 lies 0.06 eV higher, so near that a negative U isn't shown. (+1/0) lies 1.83 eV above the valence-band top and 2.64 eV below the conduction-band bottom. No negative state was found to be stable in the gap.", "Counting from the valence-band top, the study from r²SCAN's energies, in HSE06's gap of 3.0 eV, has (+3/+1) unsettled at 0.19 eV; (+1/0) at 0.52 eV. That puts (+1/0) 2.49 eV below HSE06's conduction-band bottom. That study's energy at a charge of +1 isn't plain r²SCAN's, whose self-interaction tends to spread a carrier. The trapped hole's energy is taken from its orbital, as calculated in the same structure without that carrier.", "At a charge of 0, it has 4 O at 1.75 Å, where Zn had 4 O at 2.00 Å. At a charge of +1, with one unpaired electron and 83% of the atoms' spin on one O, it has 4 O at 1.70 to 1.75 Å, where Zn had 4 O at 2.00 Å. At a charge of +3, with one unpaired electron and 95% of the atoms' spin on two O, it has 4 O at 1.59 to 1.70 Å, where Zn had 4 O at 2.00 Å (of which 1 O is now 2.42 Å away), and lies 0.7 Å off the site, and one O atom has moved 1.5 Å towards the defect's site, and two O have formed a bond of 1.30 Å.", "At a charge of +4 the run of a structure that isn't among the stable ones in r²SCAN didn't finish soundly, and is left out.", "The defect's own relaxation in DD-RSH-CAM gained 0.20 eV at +3, 0.18 eV at +2, 0.09 eV at +1 and 0.01 eV at 0. With self-interaction taken out, the study in r²SCAN traps a hole 0.52 eV from the valence-band top, at a charge of +1. Methods can differ by half an eV or more on such a carrier, even on one structure.", "At a charge of +1 the defect can capture an electron from the conduction-band bottom, which frees 2.64 eV. The atoms then move, by 5.0 amu^½ Å in mass-weighted distance, and give 1.83 eV to phonons, so the emission peaks at 0.80 eV. Of that relaxation, 0.34 eV is the correction for the cell's size, mostly for the ions' polarisation beyond it. The motion and its forces are only those within the cell. By the forces that set off that motion, the phonons' mean energy is 51 meV, and so the Huang–Rhys factor is 36. That makes the band 0.72 eV wide at half its height in the cold, and 0.83 eV at 300 K. The two states' parabolas cross 0.09 eV up, which is the classical barrier to capture without light. Any error in DD-RSH-CAM's gap passes into these energies. Stiff modes rule the phonons' mean energy, so the Huang–Rhys factor is a lower bound. By these energies so much of what the capture frees goes to phonons that it would hardly give light, so its peak and width are only for information. This hybrid's light wasn't checked against measurement.", "The functionals r²SCAN and HSE06 agree that this defect can turn positive (a donor level), but not on its charges: in r²SCAN it is stable at a charge of +3, +1 and 0; in HSE06 at +3, +2 and 0. A level counts here however deep it is, and needn't dope the crystal. Further charges may be stable in each. The defect has no settled list of charges in DD-RSH-CAM. The one level that can be compared is (+1/0): r²SCAN and DD-RSH-CAM put it 17% and 41% of the way up their gaps, and differ by 24% of the gap. Levels that aren't settled in r²SCAN or DD-RSH-CAM are left out of this comparison, and the functionals may differ more on those. These results aren't independent: each hybrid starts from r²SCAN's structures and spins and tries no other charge, and r²SCAN takes HSE06's band edges.", "Across a series of dopants on Zn's site in this crystal, r²SCAN, HSE06 and DD-RSH-CAM mostly agree on the trend of the levels that all three give as values. Among 15 dopants, 74 pairs of those levels have the same charges and lie at least 5% of the gap apart in some functional, and all three put 62 of these pairs in the same order. That leaves out any level that one of them doesn't settle, on which they may agree less. On whether a dopant can turn positive, negative, both or neither anywhere in the gap, they agree for 13 of the 15 whose stable charges all three give."]}, "run_times": {"this_property": ["Our DFT code, r²SCAN DFPT permittivity and Born charges with their ground state (7 atoms, 256 k-points, further k-points of its own for the field's response): 12 s on 16 vCPUs (AMD EPYC).", "Our DFT code, RPA@r²SCAN dielectric matrix at one q-point with its ground state (7 atoms, 16 k-points, 732 empty bands, 150 eV screening cutoff): 9 s on 4 vCPUs (AMD EPYC).", "Our DFT code, DD-RSH-CAM single point (7 atoms, 121 k-points): 15 s on 16 vCPUs (AMD EPYC).", "Our DFT code, DD-RSH-CAM's screened stand-in single point with band energies (7 atoms, 121 k-points, bands at 3 k-points): 36 s on 16 vCPUs (AMD EPYC).", "Our DFT code, r²SCAN single point (7 atoms, 121 k-points): 4 s on 4 vCPUs (AMD EPYC).", "Our DFT code, HSE06 single point with band energies (7 atoms, 121 k-points, bands at 3 k-points): 31 s on 16 vCPUs (AMD EPYC).", "Our DFT code, r²SCAN single point with band energies (7 atoms, 432 k-points, bands at 4 k-points): 5 s on 4 vCPUs (AMD EPYC).", "Our DFT code, r²SCAN DFPT Γ-point phonons, permittivity and Born charges with their ground state (7 atoms, 256 k-points, further k-points of its own for the field's response): 15 s on 16 vCPUs (AMD EPYC).", "pydefect, finite-size charge corrections, 37 runs: 2 to 4 s each on 4 vCPUs (AMD EPYC), summing to 98 s.", "Its runs, timed or not, include those on the perfect crystal, and the semilocal search for the defect's structures."]}}